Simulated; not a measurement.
{"formula": "MgTiCu4In2", "space_group": "P4/mmm", "property": "plasma frequency and Fermi velocity", "method": {"name": "r²SCAN", "program": "The DFT code and BoltzTraP2 26.3.1", "known_error": "In our tests on 28 metals, its plasma frequencies missed the measured ones by 13% in the median and were mostly too high, most of all in the magnets Fe and FeSn, at 1.7 and 2.6 times the measured."}, "notes": ["BoltzTraP2 interpolated the bands from 1352 irreducible k-points. The sums over the Fermi surface are at 300 K, without spin–orbit coupling. The plasma frequency is Drude's, unscreened. All electrons are taken to have one mean free path λ, which isn't calculated. Correlations that make electrons heavier are left out.", "These are the figures of the magnetic order that is given, and can change much with that order."], "caution": "The crystal's structure or ground state is in some doubt; see the notes after the results.", "values": {"plasma_frequency_eV": 3.0, "rms_fermi_velocity_1e5_m_per_s": 5.39, "resistivity_times_mean_free_path_1e-16_ohm_m2": 32.1, "lowest_plasma_frequency_eV": 2.8, "highest_plasma_frequency_eV": 3.1, "resistivity_times_mean_free_path_along_best_axis_1e-16_ohm_m2": 31.3, "resistivity_times_mean_free_path_along_worst_axis_1e-16_ohm_m2": 32.5}, "structure": {"cell": {"a": 4.408, "c": 6.297}, "sites": [["Mg", "1a", 0, 0, 0], ["Ti", "1d", 0.5, 0.5, 0.5], ["Cu", "4i", 0, 0.5, 0.2591], ["In", "1b", 0, 0, 0.5], ["In", "1c", 0.5, 0.5, 0]], "relaxed_in": "r²SCAN", "starting_structure": "a calculated one from the Open Quantum Materials Database"}, "ground_state": {"method": "r²SCAN", "program": "dft", "energy_above_hull_meV_per_atom": 35, "magnetic_order": "antiferromagnetic"}, "notes_on_the_results": {"notes": ["The plasma frequency is 3.10 eV in the ab plane and 2.80 along c, with a root mean square of 3.00. On their own k-mesh, these sums have 0.18 states per eV and atom at the Fermi level.", "The resistivity times λ is 32.5 × 10⁻¹⁶ Ω m² in the ab plane and 31.3 along c, with a harmonic mean of 32.1.", "The remaining notes are on the crystal's structure and ground state.", "Only some starts reach its moments, and DFT often gives such a metal moments that the real one lacks, so this one's may not be real."]}, "run_times": {"this_property": ["r²SCAN single point with band energies, 13 runs (16 atoms, 400 k-points, spin-polarised): from 24 s (bands at 38 k-points) to 93 s (bands at 320 k-points) on 16 vCPUs, summing to 14 min.", "BoltzTraP2, band interpolation and Boltzmann transport, 5 runs (16 atoms, 14 bands): from 6 s (38 irreducible k-points) to 28 s (1,352 irreducible k-points) on 4 vCPUs (AMD EPYC), summing to 65 s.", "Together these used 3.7 vCPU-hours."]}}